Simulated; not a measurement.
{"formula": "Hf2AgGa3", "space_group": "Cm", "property": "optical response and colour of a metal", "method": {"name": "r²SCAN", "program": "dft", "known_error": "In our tests on 21 metals, its reflectance near 633 nm missed the measured one by 4 percentage points in the median, but by 19 to 28 in copper, TiN and AuAl₂, and in an earlier test by 38 in VN."}, "notes": ["The spectrum is that of independent particles, without local fields or spin–orbit coupling. The free electrons' damping isn't calculated, but taken as 0.1 eV. The transitions between bands are smeared by 0.1 eV, and their lifetimes, which would smooth peaks and dips, are left out.", "A reflectance is a flat surface's at normal incidence, and the colour is that of its mirror reflection in daylight. They and ε are means over polarisations. The film is free-standing and has that mean ε, and the sunlight is AM1.5G. The sphere is far smaller than the wavelength, and a value for a range is a mean over photon energy.", "The lowest plasmon is taken as the first energy at which ε₁ rises through zero with an ε₂ under 2, or under 5 if that zero is sharp. The strongest peak of energy loss can lie far higher. Over 8 eV ε₁ often grazes zero, so the plasmon can be many eV wide, and another zero could have counted. Its energy hasn't been tested against measurement."], "structure": {"cell": {"a": 9.975, "b": 4.142, "c": 6.551, "beta": 129.29}, "sites": [["Hf", "2a", 0, 0, 0], ["Hf", "2a", 0.1066, 0, 0.6173], ["Ag", "2a", 0.3889, 0, 0.2133], ["Ga", "2a", 0.3926, 0, 0.6208], ["Ga", "2a", 0.7079, 0, 0.4179], ["Ga", "2a", 0.71, 0, -0.0004]], "relaxed_in": "r²SCAN", "starting_structure": "a guess, made by putting other elements into another crystal's structure, and relaxing or resizing it with learned potentials"}, "values": {"unscreened_plasma_energy_of_free_electrons_eV": 3.49, "least_unscreened_plasma_energy_over_polarisations_eV": 2.93, "polarisation_of_plasmon_and_onset": "in the direction in which the crystal conducts best", "lowest_plasmon_eV": 15.21, "interband_onset_eV": null, "reflectance_percent": {"450 nm": 49, "550 nm": 49, "633 nm": 50, "650 nm": 50}, "permittivity_at_633_nm": {"ε1": 5.1, "ε2": 20}, "interband_ε2": {"0.5 eV": 50, "0.75 eV": 50, "1 eV": 33, "1.25 eV": 25, "1.5 eV": 21, "2 eV": 19, "3 eV": 16, "5 eV": 14}, "colour_CIELAB": {"L*": 76, "a*": 1, "b*": 0, "C*": 1}, "sunlight_absorbed_by_an_opaque_piece_percent": 46, "daylight_through_a_10_nm_film_percent": 23, "width_of_hyperbolic_range_eV": 0.0, "absorption_of_a_small_sphere_in_water_um2_per_um3": {"400 to 700 nm": 12, "700 to 1350 nm": 5.4}, "mean_interband_ε2_from_800_to_2500_nm": 35}, "ground_state": {"method": "r²SCAN", "program": "dft", "energy_above_hull_meV_per_atom": 95, "magnetic_order": "none"}, "notes_on_the_results": {"notes": ["The free electrons' plasma energy is 3.49 eV (4.1 at 5° from c, 3.4 nearly perpendicular to the bc plane and 2.9 along b). The plasmon is given for light polarised in the direction in which the crystal conducts best. That polarisation's ε₁ first rises through zero at 0.55 eV, but with an ε₂ of 49 that is too damped to count as a plasmon. The lowest zero that is sharp, or has little loss, is the plasmon at 15.21 eV.", "Up to 8 eV, the mean ε₂ of the transitions between bands has a local peak of 51 at 0.6 eV. For light polarised in the direction in which the crystal conducts best, the ε₂ of the transitions between bands is already over 1 at 0.3 eV, the lowest energy that is looked at, so no onset is given. A clear window, in which it stays under 1 just above the plasmon, is looked for only where the plasmon lies under 5 eV.", "At 633 nm, depending on the polarisation, the reflectance runs from 48 to 53%, a contrast of 4 points by the unrounded values.", "The absorption of a small sphere of it in water has no strong, clear peak between 0.5 and 5 eV, but rises to 39 μm² per μm³ by 5 eV. The sphere's plasmon needs ε₁ near −3.5 and a small ε₂.", "From 2.59 eV to 3.86 eV, ε₁ is negative for one polarisation and positive for another, and that is the widest of several such stretches. But to count as hyperbolic it has to be larger in size than ε₂ in both, and no such range is 0.05 eV wide. Within that stretch it comes nearest at 2.92 eV, where ε is −3.3 + 18i nearly perpendicular to the bc plane and 5.6 + 18i along b."]}, "run_times": {"this_property": ["r²SCAN single point with independent-particle optics (6 atoms, 576 k-points, 144-point k-mesh for the optics, 98 bands, k·p interpolation between the k-points): 1.8 min on 4 vCPUs (Intel Xeon)."]}}